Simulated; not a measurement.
{"formula": "CuCrHfSe4", "space_group": "Imma", "property": "electric field gradients and quadrupole couplings", "method": {"name": "r²SCAN", "program": "dft", "known_error": "In our tests on 74 crystals, none a known magnet or with a U, 83 quadrupole couplings lay typically 10% from the measured ones, but small ones can be far off, and in four salts with nearly degenerate d orbitals Fe's Mössbauer splittings were mostly 1.6 to 3 times too large."}, "notes": ["The gradients are for atoms at rest. Vzz is the tensor's principal value of largest size. A coupling is the size of eQVzz/h, for the isotope's tabulated quadrupole moment Q (Stone, IAEA, INDC(NDS)-0833, 2021). A site's number counts its element's sites in the structure's order.", "Spin–orbit coupling is left out, which can move the gradients at and beside Hf. In our tests it moved some heavy elements' by next to nothing, and Bi's in Bi₂Se₃ by over half.", "The gradients are those of the magnetic state, whose order, uneven filling of the orbitals or slight distortion can give a site a gradient or an asymmetry that the structure's symmetry forbids. Where it makes a site's atoms differ, the largest is given. An NQR line leaves out the hyperfine field of that order, which would split it.", "The remaining notes are on the crystal's structure and ground state.", "The ground state's band edges weren't searched for again with spin–orbit coupling, so its gap with that may be too wide. The ground state's two gaps alone don't show whether spin–orbit coupling has inverted the bands.", "r²SCAN can choose the wrong magnetic order, or give one to a crystal that really has none."], "caution": "Some of these results are doubtful; see the notes after them.", "structure": {"cell": {"a": 7.539, "b": 7.582, "c": 10.635}, "sites": [["Cu", "4e", 0, 0.25, 0.6201], ["Cr", "4a", 0, 0, 0], ["Hf", "4c", 0.25, 0.25, 0.25], ["Se", "8h", 0, 0.0024, 0.2427], ["Se", "8i", 0.2314, 0.25, 0.0003]], "relaxed_in": "r²SCAN", "starting_structure": "a calculated one from the Materials Project"}, "values": {"sites": {"Cu": {"Vzz_1e21_V_per_m2": -1.91, "asymmetry": 0.85, "Vzz_axis": "along a", "isotope": "63Cu", "quadrupole_coupling_size_MHz": 10.2, "highest_NQR_line_MHz": 5.66}, "Cr": {"Vzz_1e21_V_per_m2": -1.04, "asymmetry": 0.76, "isotope": "53Cr", "quadrupole_coupling_size_MHz": 3.77, "highest_NQR_line_MHz": 2.06}, "Hf": {"Vzz_1e21_V_per_m2": 4.44, "asymmetry": 0.13, "isotope": "177Hf", "quadrupole_coupling_size_MHz": 362, "highest_NQR_line_MHz": 77.4}, "Se1": {"Vzz_1e21_V_per_m2": 7.53, "asymmetry": 0.79}, "Se2": {"Vzz_1e21_V_per_m2": -9.39, "asymmetry": 0.14}}}, "ground_state": {"method": "r²SCAN", "program": "dft", "energy_above_hull_meV_per_atom": 5, "magnetic_order": "antiferromagnetic"}, "notes_on_the_results": {"notes": ["By Löwdin's projections, Cu's d orbitals hold 9.80 electrons, and dxy + dx²−y² − (dxz + dyz)/2 − dz² is −0.01, with z along the axis of Vzz. These counts move charge from anions to cations, so they compare only between sites with like neighbours, and to about 0.03 electron. A positive imbalance makes Vzz more positive, but uneven p orbitals, which aren't counted, often outweigh it.", "Where the asymmetry is near 1, Vzz's sign and axis say little.", "The remaining notes are on the crystal's structure and ground state.", "Calculated moments can open a gap as narrow as this crystal's in one that is really a metal, as r²SCAN's do in TaSe₂, though a real gap may also be wider."]}, "run_times": {"this_property": ["r²SCAN single point with electric field gradients (28 atoms, 150 k-points, spin-polarised): 86 s on 16 vCPUs (AMD EPYC).", "r²SCAN single point (28 atoms, 150 k-points, spin-polarised): 2.2 min on 16 vCPUs (AMD EPYC).", "Together these used 58 vCPU-minutes."]}}